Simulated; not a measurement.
{"conductor": "Nb (bcc)", "space_group": "Im-3m (229)", "shape": "a free-standing (110) film", "atoms_in_the_bare_cut's_repeat": "Nb3", "cover_on_the_upper_face": "H", "nominal_thickness_nm_at_r²SCAN's_lattice": 0.7, "series": ["The (110) films of Nb (bcc), with H on the upper face", "Covers on the 0.70 nm (110) film of Nb (bcc)"], "about": "The ballistic conductance counts the channels that are open along the current, with the atoms at rest. It's the most that this perfect periodic structure could pass, with ideal contacts, and isn't a resistivity: a real line conducts far less once it's longer than a mean free path, and roughness can scatter its surface's states most.", "method": "Plane-wave PAW DFT in VASP, in r²SCAN, PBEsol and RPBE, at 450 eV, with the datasets H and Nb_pv, about 13 Å of vacuum and no dipole correction. The structure is r²SCAN's, and in PBEsol and RPBE it's scaled evenly to that method's own bulk volume, without being relaxed again. The self-consistent run, which gives the work function, has a Gaussian smearing of 0.06 eV, and k-points that span 60 Å or more. In its fixed potential we took the bands and their slopes at 1236 k-points in r²SCAN, on a mesh that is 3 times as fine near the Fermi level. Our own script then continued each level linearly across its cell of that mesh, found the chemical potential at 300 K, and averaged the number of open channels over the electrons' energies. The bulk's values are calculated likewise, along the same direction. The nominal thickness is that of a layer that holds the conductor's atoms at the bulk's mean volume for an atom. The adsorption energy is over the bare film and half of a molecule of H2, at 0 K and with no zero-point energy, so a negative one binds. 1 fΩ m² is 10⁻¹⁵ Ω m², and one quantum is 77.5 µS.", "structure_found_by": "It's a flat cut through the crystal. It keeps r²SCAN's bulk lattice along its plane, in the shortest repeat. PBEsol relaxed all its atoms, both as cut and from a shaken start with no symmetry. The shaken one ended no lower, to within 4 meV, so r²SCAN then relaxed the other. Longer repeats and other packings weren't searched, so it needn't be the lowest form, and a real film might reconstruct or break up. One H atom in each 2 of those repeats was then set on the upper face at 6 places in turn, and the whole film was shaken and relaxed in PBEsol. Those ended up to 0.00 eV apart, and r²SCAN relaxed the lowest, in any symmetry that it nearly had and that cost it no energy. Other coverages, other orders and starts beneath the face weren't tried. The cover has one atom in every 2 repeats of the bare film, or 6.4 per nm². It's perfectly ordered, so it changes the bands but scatters nothing. Its atoms lie 3.3 Å apart, in rows that are 4.7 Å apart and run at 55° to [1-1-1] and 0° to [001]. r²SCAN's relaxation has 0.1 eV of smearing, and k-points that span 40 Å or more. With those it also tried a start with parallel moments and one with mixed signs. No moment of 0.1 μB stayed that lowers the cell by 3 meV, so the final runs start with no spin.", "tests": "Our sums gave free electrons' exact conductance within 1% in one, two and three dimensions, but they can miscount at a node or a small gap, usually upwards, unless the mesh there is very fine. Several metals' bulk conductances are within about 1% of those that a second code, our DFT code, gave by another method, and CoSi's and CuAl2's within 3%. A finer mesh moved most tested bulks' by at most about 1%. In seven films, of Cu, Ru, Mo, NiAl, MoP, CoSi and NbAs, a cutoff of 600 eV, 5 Å more vacuum, denser k-points or a finer mesh for the bands moved r²SCAN's conductance by at most 1.1%, its excess energy by 0.4% and its work function by 0.03 eV (0.7%). ", "lab_check": "The conductance hasn't been checked against measurements. The work functions missed our check, on 24 clean faces of ten elements, in films of 1.5 nm or more, against Derry, Kern and Worth's recommended values (as arXiv:1902.07811 quotes them). On average r²SCAN's were 0.28 eV (5.9%) off, PBEsol's 0.20 eV (4.2%) and RPBE's 0.41 eV (8.7%), mostly too low, where our mark was 5%. Their changes between faces were 38 to 43% off, against a mark of 35%, though about 89% had the right sign.", "results": {"r²SCAN": {"ballistic_conductance_along": {"[1-1-1]": {"in_quanta_of_2e2_over_h_per_nm_of_width": 9.94, "per_area_of_the_cross_section_per_fOhm_m2": 1.09, "the_bulk's_per_fOhm_m2": 1.85, "over_the_bulk's": 0.591, "over_the_bare_film's": 0.783, "quanta_with_the_chemical_potential_shifted_by_eV": {"-0.2": 10.3, "-0.1": 10.3, "+0.1": 10.1, "+0.2": 10.7}, "conductivity_over_the_bulk's_if_all_states_had_one_lifetime": 0.457}, "[001]": {"in_quanta_of_2e2_over_h_per_nm_of_width": 12.5, "per_area_of_the_cross_section_per_fOhm_m2": 1.37, "the_bulk's_per_fOhm_m2": 1.91, "over_the_bulk's": 0.719, "over_the_bare_film's": 0.809, "quanta_with_the_chemical_potential_shifted_by_eV": {"-0.2": 13.1, "-0.1": 13.2, "+0.1": 12.1, "+0.2": 12.0}, "conductivity_over_the_bulk's_if_all_states_had_one_lifetime": 0.674}}, "density_of_states_at_the_chemical_potential_per_eV_and_atom_of_the_conductor": 1.1, "the_bulk's_density_of_states": 1.43, "mean_of_the_two_faces'_work_functions_eV": 4.44, "adsorption_energy_eV_per_atom": -1.02}, "PBEsol": {"lengths_scaled_by": 0.9894, "ballistic_conductance_along": {"[1-1-1]": {"in_quanta_of_2e2_over_h_per_nm_of_width": 10.5, "per_area_of_the_cross_section_per_fOhm_m2": 1.17, "the_bulk's_per_fOhm_m2": 1.92, "over_the_bulk's": 0.609, "over_the_bare_film's": 0.765, "quanta_with_the_chemical_potential_shifted_by_eV": {"-0.2": 10.8, "-0.1": 10.8, "+0.1": 10.7, "+0.2": 11.1}, "conductivity_over_the_bulk's_if_all_states_had_one_lifetime": 0.453}, "[001]": {"in_quanta_of_2e2_over_h_per_nm_of_width": 12.6, "per_area_of_the_cross_section_per_fOhm_m2": 1.41, "the_bulk's_per_fOhm_m2": 1.98, "over_the_bulk's": 0.712, "over_the_bare_film's": 0.771, "quanta_with_the_chemical_potential_shifted_by_eV": {"-0.2": 13.3, "-0.1": 13.6, "+0.1": 12.0, "+0.2": 11.8}, "conductivity_over_the_bulk's_if_all_states_had_one_lifetime": 0.643}}, "density_of_states_at_the_chemical_potential_per_eV_and_atom_of_the_conductor": 1.19, "the_bulk's_density_of_states": 1.44, "mean_of_the_two_faces'_work_functions_eV": 4.52, "adsorption_energy_eV_per_atom": -1.04}, "RPBE": {"lengths_scaled_by": 1.0061, "ballistic_conductance_along": {"[1-1-1]": {"in_quanta_of_2e2_over_h_per_nm_of_width": 10.0, "per_area_of_the_cross_section_per_fOhm_m2": 1.09, "the_bulk's_per_fOhm_m2": 1.84, "over_the_bulk's": 0.596, "over_the_bare_film's": 0.767, "quanta_with_the_chemical_potential_shifted_by_eV": {"-0.2": 10.2, "-0.1": 10.4, "+0.1": 10.3, "+0.2": 10.7}, "conductivity_over_the_bulk's_if_all_states_had_one_lifetime": 0.452}, "[001]": {"in_quanta_of_2e2_over_h_per_nm_of_width": 12.3, "per_area_of_the_cross_section_per_fOhm_m2": 1.34, "the_bulk's_per_fOhm_m2": 1.89, "over_the_bulk's": 0.71, "over_the_bare_film's": 0.782, "quanta_with_the_chemical_potential_shifted_by_eV": {"-0.2": 12.9, "-0.1": 13.3, "+0.1": 11.9, "+0.2": 11.6}, "conductivity_over_the_bulk's_if_all_states_had_one_lifetime": 0.655}}, "density_of_states_at_the_chemical_potential_per_eV_and_atom_of_the_conductor": 1.21, "the_bulk's_density_of_states": 1.55, "mean_of_the_two_faces'_work_functions_eV": 4.27, "adsorption_energy_eV_per_atom": -0.8}}, "agreement_on_the_conductance_per_area": {"[1-1-1]": {"range_across_methods_as_percent_of_their_mean": 7, "it_is": "below the bulk's in every method"}, "[001]": {"range_across_methods_as_percent_of_their_mean": 4, "it_is": "below the bulk's in every method"}}, "inside_the_film": {"about": "In r²SCAN. The shares of the conductance along [1-1-1] weigh each state by its projections on the atoms' spheres, which favour d orbitals.", "layers": 3, "spacings_of_the_top_layers_in_the_bulk_and_here_A": [[2.348, 2.323], [2.347, 2.27]], "the_cover": {"atoms_per_nm2": 6.4, "height_over_the_conductor's_highest_atom_A": 1.06, "bonds_within_1.25_times_its_shortest_A": {"Nb": [2.06, 2.06, 2.07]}, "percent_of_the_conductance": 0.2}, "percent_of_the_conductance_by_layer_from_the_top": [["Nb2", 36.7], ["Nb2", 22.7], ["Nb2", 40.4]]}, "structure_in_r²SCAN": {"repeat_A": [[1.9167, 2.7107, 0.0], [-3.8334, 2.7106, 0.0]], "currents'_directions": {"[1-1-1]": [1.0, 0.0, 0.0], "[001]": [0.577, 0.816, 0.0]}, "atoms_A": [["Nb", 0.036, -0.013, 7.365], ["Nb", 0.988, 1.346, 9.64], ["Nb", 0.031, -0.01, 12.01], ["Nb", -0.947, 2.714, 7.397], ["Nb", 0.022, 4.062, 9.662], ["Nb", -0.913, 2.69, 11.939], ["H", 0.502, 1.69, 13.072]]}, "run_times": ["r²SCAN relaxation of a bulk crystal, in VASP, 2 runs (1 atoms): 17 to 34 s each on 16 vCPUs (AMD EPYC).", "r²SCAN bands of a bulk crystal, in VASP (1 atoms): 292 s on 16 vCPUs (Intel Xeon).", "PBEsol relaxation of a bulk crystal, in VASP, 2 runs (1 atoms): 4 to 11 s each on 16 vCPUs (AMD EPYC).", "PBEsol bands of a bulk crystal, in VASP (1 atoms): 96 s on 16 vCPUs (AMD EPYC).", "RPBE relaxation of a bulk crystal, in VASP, 2 runs (1 atoms): 6 to 15 s each on 16 vCPUs (AMD EPYC, Intel Xeon).", "RPBE bands of a bulk crystal, in VASP (1 atoms): 129 s on 16 vCPUs (AMD EPYC).", "PBEsol relaxation of a film, in VASP, 9 runs (3 to 7 atoms): 41 to 712 s each on 16 vCPUs (AMD EPYC, Intel Xeon).", "r²SCAN relaxation of a film, in VASP, 2 runs (3 to 7 atoms): 122 to 614 s each on 16 vCPUs (AMD EPYC, Intel Xeon).", "r²SCAN single point of a film, in VASP, 5 runs (3 to 7 atoms): 122 to 682 s each on 16 vCPUs (AMD EPYC, Intel Xeon).", "r²SCAN bands of a film, in VASP, 2 runs (3 to 7 atoms): 1,174 to 4,313 s each on 16 vCPUs (AMD EPYC, Intel Xeon).", "r²SCAN single point of a bulk crystal, in VASP (1 atoms): 78 s on 16 vCPUs (AMD EPYC).", "PBEsol bands of a film, in VASP, 2 runs (3 to 7 atoms): 581 to 1,757 s each on 16 vCPUs (Intel Xeon).", "PBEsol single point of a bulk crystal, in VASP (1 atoms): 40 s on 16 vCPUs (Intel Xeon).", "RPBE bands of a film, in VASP, 2 runs (3 to 7 atoms): 940 to 2,060 s each on 16 vCPUs (AMD EPYC, Intel Xeon).", "RPBE single point of a bulk crystal, in VASP (1 atoms): 26 s on 16 vCPUs (AMD EPYC).", "PBEsol relaxation of a film, in VASP, which ended unfinished (7 atoms): 1,086 s on 16 vCPUs (Intel Xeon).", "r²SCAN relaxation of a molecule, in VASP, 2 runs (2 atoms): 26 to 31 s each on 16 vCPUs (AMD EPYC).", "r²SCAN single point of a molecule, in VASP (2 atoms): 12 s on 16 vCPUs (AMD EPYC).", "PBEsol single point of a film, in VASP (3 atoms): 43 s on 16 vCPUs (Intel Xeon).", "PBEsol relaxation of a molecule, in VASP, 2 runs (2 atoms): 6 to 11 s each on 16 vCPUs (AMD EPYC, Intel Xeon).", "PBEsol single point of a molecule, in VASP (2 atoms): 7 s on 16 vCPUs (AMD EPYC).", "RPBE single point of a film, in VASP (3 atoms): 50 s on 16 vCPUs (Intel Xeon).", "RPBE relaxation of a molecule, in VASP, 2 runs (2 atoms): 6 to 25 s each on 16 vCPUs (AMD EPYC).", "RPBE single point of a molecule, in VASP (2 atoms): 8 s on 16 vCPUs (AMD EPYC)."]}